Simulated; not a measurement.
{"material": "amorphous SiO₂/largely crystalline HfO₂ with an oxide layer of Lu", "family": "dipole layers between amorphous silica and largely crystalline hafnia", "design": {"dopant": "Lu", "codopant": null, "share": 50}, "added_cations_1e14_per_cm2": {"Lu": 7.26}, "method": "Learned potentials made this structure. NEP89 quenched the two films, and PET-MAD relaxed them, and then, with every mass set to 25 u, melted the middle of the stack at 5000 K, held it at 3200 K for 4.5 ps, cooled it to 1400 K in 9 ps and then to 100 K, and relaxed it. r²SCAN at 500 eV (PAW, Γ point, dipole correction) then relaxed it for up to 12 steps, towards 0.12 eV/Å. Atoms tagged 0 stayed where the potentials put them, and those tagged 2 moved as one body. The undoped stacks' and crystalline oxides' values were calculated beforehand in the DFT code, with the same PAW files. A threshold shift is the vacuum step of a blank, which is the same stack with a layer of HfO₂, less this stack's.", "check_against_measurements": "This method missed its check: for six elements, differences between mean shifts were 0.32 V off, where 0.25 was allowed and predicting no change gives 0.44. That supports a large change's direction, and not its size. The other quantities are unchecked. No measured shift was compared for Lu.", "limits": "There is no silicon channel, gate metal or fixed charge, and the layer was put at the interface by hand. The potentials have no explicit long-range electrostatics. PET-MAD's energies favour large dipoles more than r²SCAN's do, so it probably exaggerates differences between layers. The slab's free faces can set its gap. The melt's height is fixed by an assumed volume for each oxide, which the added thickness mostly repeats.", "note": "This is one small glass. Its step scatters from glass to glass by 0.6 to 1.2 V, depending on the layer, so only the mean of many is a prediction. A state's shares are as the DFT code divides it among the atoms, and another division would give other shares.", "zero_of_the_shifts": "The blank only adds HfO₂ to HfO₂, which should shift nothing, yet its vacuum step lies 0.26 ± 0.05 V from that of the stack with no layer, for an unknown cause. So the zero of these shifts is unsure by about that much, and those from the blank were mostly more negative than the measured ones. This layer's mean shift is negative from the blank and positive from the stack with no layer, so the calculation doesn't show which way it moves a threshold.", "threshold_shift_of_all_cells_V": {"mean": -0.252, "standard_error": 0.076, "cells": 128, "mean_from_the_stack_with_no_layer": 0.013}, "r2SCAN": {"vacuum_step_hafnia_less_silica_eV": 0.201, "slab_gap_eV": 3.538, "highest_filled_state_shares": {"O": 0.94, "Si": 0.0, "Hf": 0.05, "Lu": 0.01}, "lowest_empty_state_shares": {"O": 0.6, "Si": 0.28, "Hf": 0.0, "Lu": 0.12}, "threshold_shift_V": -1.43, "largest_force_left_eV_per_angstrom": 0.092, "dopants": {"Lu": {"effective_coordination_number": 4.89, "oxygen_bond_angstrom": 2.179, "share_of_its_oxygens_on_Si": 0.52, "share_of_its_oxygens_on_Hf": 0.55}}, "Si_O_Si_bridges": 39, "oxygens_on_one_Si": 17, "O_O_bonds": 0}, "structure_from_the_learned_potentials": {"cell_angstrom": [10.5, 10.5, 29.0], "elements": "O Si O O Si Si O O O O O Si O Si O Si O O Si O O O O Si Si O Si O Si O Si O O O Si Si O O Si O O O Si O Si O Si Si Si O O O Si Si O O O Si O O O O O O O Si O O O O O O O O O Hf Hf O O O O O O O O Hf O O O O O O O Hf O O O O O O Hf Hf O O O O Hf O Hf Hf O O O Hf Hf O O O O Hf O O O Hf O Hf O O O Hf Hf Hf O Hf O Hf O Hf Hf Hf Hf O O Hf Lu Lu Lu Lu O O O Lu O Lu O O Lu O O O O O Lu O", "tags": "10000011001001100010110110111100101010111001000100110000111000100000101021221112222212211222121221111221111112211112122111212222222222111122111111111111111111111111", "positions_angstrom": [[8.447, 9.371, 9.554], [5.124, 1.172, 6.155], [5.323, 3.706, 8.493], [8.865, 1.651, 5.858], [7.66, 2.62, 6.377], [10.136, 1.412, 6.828], [0.368, 3.666, 13.655], [4.032, 0.371, 10.346], [8.237, 4.099, 6.124], [4.528, 6.225, 8.499], [10.456, 8.644, 11.993], [8.641, 9.618, 7.985], [7.549, 8.554, 5.133], [1.867, 8.669, 14.473], [0.259, 1.637, 20.091], [0.167, 6.698, 8.519], [8.772, 8.165, 7.283], [3.753, 8.69, 8.96], [3.0, 10.057, 9.396], [9.89, 0.076, 7.706], [0.23, 3.723, 10.339], [6.13, 9.591, 15.058], [0.75, 8.021, 7.723], [9.697, 7.326, 11.532], [1.161, 9.786, 11.859], [2.434, 0.303, 8.018], [7.276, 8.685, 10.459], [8.119, 7.626, 11.379], [1.99, 3.957, 14.07], [3.245, 4.393, 9.829], [5.025, 7.752, 8.543], [9.002, 6.321, 5.314], [6.189, 1.754, 10.183], [10.246, 2.674, 7.856], [9.607, 4.806, 13.564], [6.013, 2.256, 8.69], [9.047, 1.745, 10.265], [3.163, 4.462, 7.095], [9.954, 2.695, 9.45], [0.502, 9.21, 15.187], [6.412, 9.805, 11.199], [3.552, 1.296, 5.774], [1.809, 5.321, 6.793], [1.57, 7.083, 14.459], [9.44, 5.14, 6.342], [1.423, 5.681, 8.346], [2.34, 0.419, 6.409], [6.75, 8.392, 16.064], [8.935, 7.883, 5.674], [7.305, 10.165, 7.26], [2.201, 9.315, 13.019], [0.328, 10.238, 18.109], [4.047, 4.688, 8.487], [1.264, 8.144, 6.173], [5.156, 1.198, 7.793], [0.493, 4.634, 6.073], [6.258, 7.812, 9.574], [5.445, 0.653, 11.137], [0.219, 1.754, 16.329], [9.471, 5.82, 7.82], [0.996, 1.225, 6.003], [10.416, 8.448, 5.27], [9.947, 6.002, 12.462], [2.024, 6.709, 5.927], [6.22, 2.295, 5.665], [6.49, 9.203, 6.212], [7.465, 2.416, 7.981], [5.609, 8.139, 7.067], [10.485, 6.834, 10.126], [2.268, 9.375, 5.886], [9.525, 5.376, 15.084], [5.518, 10.246, 5.477], [4.37, 5.072, 23.817], [1.509, 7.144, 17.11], [6.854, 10.32, 22.049], [8.329, 3.321, 23.436], [8.436, 6.79, 19.592], [5.305, 8.632, 20.237], [2.867, 1.159, 16.906], [1.604, 3.318, 22.051], [4.372, 8.57, 23.814], [6.851, 3.322, 22.054], [9.577, 3.329, 21.849], [4.372, 1.57, 23.814], [6.646, 6.548, 18.691], [5.739, 5.072, 22.344], [4.33, 10.323, 21.857], [5.554, 8.564, 17.15], [5.144, 1.565, 15.79], [1.604, 6.817, 22.053], [1.93, 1.566, 23.864], [9.624, 1.573, 23.803], [8.274, 8.823, 19.649], [0.491, 5.068, 22.336], [8.664, 0.762, 13.807], [7.184, 8.572, 23.865], [1.929, 5.065, 23.866], [2.995, 1.389, 19.643], [7.565, 3.947, 17.241], [5.545, 1.722, 20.214], [4.125, 3.156, 19.71], [0.494, 8.567, 22.333], [4.326, 6.823, 21.858], [4.989, 4.986, 20.214], [7.9, 1.562, 16.229], [4.738, 4.684, 15.654], [3.689, 2.982, 16.179], [2.029, 4.61, 15.613], [4.623, 6.836, 19.553], [0.494, 1.567, 22.333], [7.185, 1.57, 23.864], [5.586, 0.396, 18.08], [0.403, 4.853, 20.254], [6.793, 1.995, 17.838], [1.316, 1.727, 18.114], [1.93, 8.569, 23.864], [6.716, 6.783, 15.737], [6.853, 6.82, 22.054], [1.607, 10.318, 22.048], [4.42, 10.156, 16.502], [2.866, 2.648, 14.368], [3.321, 9.465, 18.351], [9.623, 5.073, 23.81], [9.521, 10.3, 19.737], [9.624, 8.569, 23.805], [8.33, 6.819, 23.437], [4.324, 3.326, 21.859], [9.577, 6.822, 21.848], [7.182, 5.07, 23.867], [3.075, 3.317, 23.443], [8.33, 10.319, 23.434], [5.742, 1.57, 22.342], [9.58, 10.321, 21.848], [3.077, 10.317, 23.44], [0.445, 8.775, 20.215], [6.094, 5.37, 17.044], [4.235, 6.136, 17.678], [1.622, 8.508, 18.611], [3.076, 6.817, 23.443], [5.742, 8.571, 22.342], [4.489, 10.466, 19.738], [8.14, 4.854, 20.064], [9.746, 6.587, 18.112], [9.403, 3.428, 19.81], [9.522, 0.133, 15.674], [1.726, 5.069, 10.919], [1.304, 5.328, 18.461], [9.545, 1.982, 12.392], [8.37, 8.742, 16.217], [1.757, 9.619, 10.341], [3.213, 8.826, 15.412], [9.338, 3.38, 16.204], [2.555, 6.96, 19.506], [3.231, 6.429, 15.774], [2.595, 3.536, 18.222], [0.672, 0.759, 12.116], [6.572, 1.006, 14.29], [5.383, 1.182, 12.613], [8.319, 1.628, 19.133], [8.459, 3.77, 13.201], [2.452, 4.85, 12.819], [5.179, 3.289, 17.963], [10.114, 7.26, 16.006], [10.434, 3.568, 18.033]]}, "structure_after_r2SCAN": {"cell_angstrom": [10.5, 10.5, 29.0], "elements": "O Si O O Si Si O O O O O Si O Si O Si O O Si O O O O Si Si O Si O Si O Si O O O Si Si O O Si O O O Si O Si O Si Si Si O O O Si Si O O O Si O O O O O O O Si O O O O O O O O O Hf Hf O O O O O O O O Hf O O O O O O O Hf O O O O O O Hf Hf O O O O Hf O Hf Hf O O O Hf Hf O O O O Hf O O O Hf O Hf O O O Hf Hf Hf O Hf O Hf O Hf Hf Hf Hf O O Hf Lu Lu Lu Lu O O O Lu O Lu O O Lu O O O O O Lu O", "tags": "10000011001001100010110110111100101010111001000100110000111000100000101021221112222212211222121221111221111112211112122111212222222222111122111111111111111111111111", "positions_angstrom": [[8.408, 9.408, 9.551], [5.124, 1.172, 6.155], [5.323, 3.706, 8.493], [8.865, 1.651, 5.858], [7.66, 2.62, 6.377], [10.136, 1.412, 6.828], [0.247, 3.779, 13.526], [3.998, 0.399, 10.323], [8.237, 4.099, 6.124], [4.528, 6.225, 8.499], [10.361, 8.781, 11.891], [8.641, 9.618, 7.985], [7.549, 8.554, 5.133], [1.652, 8.814, 14.395], [-0.036, 1.856, 19.954], [0.167, 6.698, 8.519], [8.772, 8.165, 7.283], [3.753, 8.69, 8.96], [2.992, 10.056, 9.387], [9.89, 0.076, 7.706], [0.2, 3.815, 10.282], [5.898, 9.729, 14.962], [0.75, 8.021, 7.723], [9.654, 7.42, 11.491], [1.067, 9.915, 11.763], [2.434, 0.303, 8.018], [7.233, 8.733, 10.464], [8.067, 7.679, 11.382], [1.85, 4.061, 13.991], [3.23, 4.389, 9.817], [5.025, 7.752, 8.543], [9.002, 6.321, 5.314], [6.176, 1.756, 10.176], [10.246, 2.674, 7.856], [9.486, 4.909, 13.454], [6.013, 2.256, 8.69], [8.974, 1.833, 10.233], [3.163, 4.462, 7.095], [9.943, 2.739, 9.448], [0.266, 9.342, 15.069], [6.35, 9.839, 11.199], [3.552, 1.296, 5.774], [1.809, 5.321, 6.793], [1.368, 7.232, 14.305], [9.44, 5.14, 6.342], [1.423, 5.681, 8.346], [2.34, 0.419, 6.409], [6.506, 8.553, 15.994], [8.935, 7.883, 5.674], [7.305, 10.165, 7.26], [2.057, 9.501, 12.975], [-0.006, 10.45, 17.928], [4.047, 4.688, 8.487], [1.264, 8.144, 6.173], [5.156, 1.198, 7.793], [0.493, 4.634, 6.073], [6.248, 7.836, 9.569], [5.391, 0.69, 11.132], [0.044, 1.987, 16.2], [9.471, 5.82, 7.82], [0.996, 1.225, 6.003], [10.416, 8.448, 5.27], [9.905, 6.108, 12.406], [2.024, 6.709, 5.927], [6.22, 2.295, 5.665], [6.49, 9.203, 6.212], [7.465, 2.416, 7.981], [5.609, 8.139, 7.067], [10.448, 6.893, 10.098], [2.268, 9.375, 5.886], [9.345, 5.481, 14.965], [5.518, 10.246, 5.477], [4.027, 5.313, 23.688], [1.216, 7.326, 16.973], [6.511, 10.562, 21.921], [7.986, 3.562, 23.308], [8.149, 6.999, 19.488], [4.992, 8.865, 20.116], [2.659, 1.363, 16.823], [1.261, 3.559, 21.922], [4.029, 8.811, 23.685], [6.508, 3.563, 21.925], [9.234, 3.571, 21.72], [4.029, 1.812, 23.685], [6.361, 6.764, 18.587], [5.396, 5.313, 22.215], [3.987, 10.564, 21.728], [5.299, 8.741, 17.066], [4.978, 1.753, 15.731], [1.262, 7.059, 21.924], [1.587, 1.807, 23.735], [9.281, 1.814, 23.674], [7.982, 9.04, 19.519], [0.148, 5.309, 22.207], [8.554, 0.883, 13.786], [6.841, 8.813, 23.736], [1.586, 5.307, 23.737], [2.691, 1.616, 19.52], [7.299, 4.116, 17.138], [5.229, 1.958, 20.088], [3.835, 3.391, 19.604], [0.151, 8.808, 22.205], [3.983, 7.064, 21.73], [4.679, 5.224, 20.081], [7.708, 1.704, 16.18], [4.525, 4.867, 15.539], [3.488, 3.155, 16.108], [1.834, 4.732, 15.509], [4.324, 7.075, 19.418], [0.152, 1.808, 22.204], [6.842, 1.811, 23.735], [5.317, 0.577, 17.993], [0.072, 5.101, 20.125], [6.505, 2.183, 17.735], [1.074, 1.959, 18.04], [1.587, 8.81, 23.736], [6.496, 6.949, 15.658], [6.51, 7.062, 21.926], [1.264, 10.56, 21.919], [4.18, 10.344, 16.412], [2.713, 2.751, 14.274], [3.029, 9.667, 18.238], [9.28, 5.314, 23.681], [9.22, 10.513, 19.609], [9.282, 8.81, 23.676], [7.987, 7.06, 23.309], [3.982, 3.567, 21.73], [9.234, 7.063, 21.72], [6.84, 5.312, 23.738], [2.732, 3.558, 23.314], [7.988, 10.56, 23.306], [5.399, 1.811, 22.214], [9.237, 10.563, 21.72], [2.734, 10.558, 23.311], [0.165, 9.022, 20.07], [5.835, 5.548, 16.972], [3.957, 6.32, 17.562], [1.332, 8.707, 18.465], [2.733, 7.058, 23.314], [5.4, 8.812, 22.213], [4.185, 10.689, 19.625], [7.82, 5.068, 19.938], [9.435, 6.778, 17.98], [9.092, 3.656, 19.689], [9.384, 0.287, 15.738], [1.707, 5.15, 10.875], [1.02, 5.541, 18.345], [9.45, 2.079, 12.388], [8.124, 8.914, 16.142], [1.729, 9.623, 10.293], [2.97, 8.975, 15.362], [9.088, 3.538, 16.123], [2.25, 7.182, 19.374], [3.008, 6.577, 15.649], [2.32, 3.752, 18.115], [0.588, 0.907, 11.886], [6.459, 1.136, 14.287], [5.293, 1.271, 12.579], [8.016, 1.837, 19.044], [8.338, 3.903, 13.032], [2.382, 4.976, 12.784], [4.908, 3.501, 17.856], [9.812, 7.406, 15.896], [10.168, 3.766, 17.93]]}, "run_times": ["melt and quench of 2 cells with the learned potential PET-MAD, 64 runs (164 atoms): 2,737 to 4,659 s each on 4 vCPUs (AMD EPYC, Intel Xeon).", "r²SCAN relaxation, 128 runs (164 atoms): 130 to 1,307 s each on 16 vCPUs (AMD EPYC, Intel Xeon).", "HSE06 single point, 4 runs (164 atoms): 473 to 563 s each on 16 vCPUs (AMD EPYC)."]}